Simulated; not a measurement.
{"formula": "AgZn2InS4", "space_group": "I-42m", "property": "point defect", "of": {"defect": "Li on Zn's site"}, "method": {"name": "HSE06 supercell at one k-point, with the atoms held where r²SCAN left them after a search in PBEsol, and corrected for its size", "program": "VASP 6.6.1, with our DFT code for the band gap and the permittivities, and pydefect 0.10.1 for the correction"}, "notes": ["Charges from +1 to −1 were calculated, in a supercell of 48 atoms whose images lie 10.5 Å apart. There, at one mean-value k-point, away from Γ, VASP relaxed nine defect structures with PBEsol, and then, with r²SCAN, the best at each charge that the defect held. A relaxation stops, often at its first step in the second functional, once it is predicted to gain under 4 meV more in the first or 8 meV in the second, and that gain is counted. One that runs out of steps may have up to 50 meV left. The size correction (after Kumagai and Oba) uses a static permittivity of 9.1 to 9.3 by axis.", "Only the nearest neighbours are listed, so longer bonds may be left out.", "The remaining notes are on the crystal's structure and ground state.", "r²SCAN puts Cu's and Ag's filled d levels too high, so such a compound's gap is typically 0.6 to 1.1 eV too narrow, and can close."], "caution": "Some of these results are doubtful; see the notes after them.", "values": {"host_band_gap_eV": 2.18, "stable_charges": [0, -1], "transition_levels": [{"charges": "0/-1", "above_valence_band_eV": null, "below_conduction_band_eV": null}]}, "structure": {"cell": {"a": 5.588, "c": 11.236}, "sites": [["Ag", "2a", 0, 0, 0], ["Zn", "4d", 0, 0.5, 0.25], ["In", "2b", 0, 0, 0.5], ["S", "8i", 0.2455, 0.2455, 0.3637]], "relaxed_in": "r²SCAN", "starting_structure": "a calculated one, made by putting other elements into a structure from the Materials Project or the Crystallography Open Database and relaxing it with the learned potential PET-OMat"}, "ground_state": {"method": "r²SCAN", "program": "our DFT code", "energy_above_hull_meV_per_atom": 18, "magnetic_order": "none"}, "notes_on_the_results": {"notes": ["VASP then ran HSE06 on three of the defect's structures and on the perfect cell, with the atoms held. Those are the states that were stable in r²SCAN or might become so, and the hybrid hasn't tested any other charge. The valence-band top is the perfect cell's highest level, moved by r²SCAN's step from its k-point to the true top, and the gap of 2.2 eV is HSE06's by our DFT code.", "A carrier is widely spread in the hybrid. In so small a cell its exchange with itself and the size correction then make its level too deep, so that isn't settled. In our tests such acceptors came out 0.15 to 0.35 eV deeper than measured.", "As the Fermi level rises through the gap, the defect's charge goes from 0 to −1. (0/−1) isn't settled, and came out 0.22 eV above the valence-band top and 1.96 eV below the conduction-band bottom. No positive state was found to be stable in the gap (though the crossing (+1/0) lies only 0.18 eV inside the valence band).", "Counting from the valence-band top, the study from r²SCAN's energies, in the same gap, has (0/−1) not settled.", "At a charge of −1, it has 4 S at 2.39 to 2.42 Å, where Zn had 4 S at 2.35 Å. At a charge of 0, with one unpaired electron and 59% of the atoms' spin on five S and three Ag, it has 4 S at 2.42 Å, where Zn had 4 S at 2.35 Å.", "At a charge of 0 a carrier has a wide orbital, which in so small a cell gains up to 0.12 eV too much by exchange with itself, so it may be bound that much less. At a charge of 0 the structure wasn't relaxed in the hybrid, and may spread the hole too far in so polar a crystal, so its level may be deeper."], "on_the_method": {"known_error": "Only two deep acceptors' levels were checked, which were 0.06 and 0.13 eV deeper than measured."}}, "run_times": {"this_property": ["Our DFT code, r²SCAN single point (8 atoms, 75 k-points): 9 s on 4 vCPUs (AMD EPYC).", "Our DFT code, HSE06 single point (8 atoms, 75 k-points): 25 s on 16 vCPUs (AMD EPYC).", "Our DFT code, r²SCAN single point with band energies (8 atoms, 147 k-points, bands at 4 k-points): 10 s on 4 vCPUs (AMD EPYC).", "Our DFT code, r²SCAN DFPT Γ-point phonons, permittivity and Born charges with their ground state (8 atoms, 5×5×5 k-mesh, 7×7×7 k-mesh for the density and further k-points of its own for the field's response): 28 s on 16 vCPUs (AMD EPYC).", "pydefect, finite-size charge corrections, 17 runs: 2 to 3 s each on 4 vCPUs, summing to 39 s.", "Its runs, timed or not, include those on the perfect crystal, and the semilocal search for the defect's structures."]}}